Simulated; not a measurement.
{"material": "amorphous SiO₂/largely crystalline HfO₂ with an oxide layer of 75% Sn and 25% Ga", "family": "dipole layers between amorphous silica and largely crystalline hafnia", "design": {"dopant": "Sn", "codopant": "Ga", "share": 25}, "added_cations_1e14_per_cm2": {"Ga": 1.81, "Sn": 5.44}, "method": "Learned potentials made this structure. NEP89 quenched the two films, and PET-MAD relaxed them, and then, with every mass set to 25 u, melted the middle of the stack at 5000 K, held it at 3200 K for 4.5 ps, cooled it to 1400 K in 9 ps and then to 100 K, and relaxed it. r²SCAN at 500 eV (PAW, Γ point, dipole correction) then relaxed it for up to 12 steps, towards 0.12 eV/Å. Atoms tagged 0 stayed where the potentials put them, and those tagged 2 moved as one body. The undoped stacks' and crystalline oxides' values were calculated beforehand in the DFT code, with the same PAW files. A threshold shift is the vacuum step of a blank, which is the same stack with a layer of HfO₂, less this stack's.", "check_against_measurements": "This method missed its check: for six elements, differences between mean shifts were 0.32 V off, where 0.25 was allowed and predicting no change gives 0.44. That supports a large change's direction, and not its size. The other quantities are unchecked. No measured shift was compared for Ga. No measured shift was compared for Sn.", "limits": "There is no silicon channel, gate metal or fixed charge, and the layer was put at the interface by hand. The potentials have no explicit long-range electrostatics. PET-MAD's energies favour large dipoles more than r²SCAN's do, so it probably exaggerates differences between layers. The slab's free faces can set its gap. The melt's height is fixed by an assumed volume for each oxide, which the added thickness mostly repeats.", "note": "This is one small glass. Its step scatters from glass to glass by 0.6 to 1.2 V, depending on the layer, so only the mean of many is a prediction. A state's shares are as the DFT code divides it among the atoms, and another division would give other shares.", "zero_of_the_shifts": "The blank only adds HfO₂ to HfO₂, which should shift nothing, yet its vacuum step lies 0.26 ± 0.05 V from that of the stack with no layer, for an unknown cause. So the zero of these shifts is unsure by about that much, and those from the blank were mostly more negative than the measured ones.", "threshold_shift_of_all_cells_V": {"mean": 0.114, "standard_error": 0.069, "cells": 120, "mean_from_the_stack_with_no_layer": 0.375}, "r2SCAN": {"vacuum_step_hafnia_less_silica_eV": -1.259, "slab_gap_eV": 2.836, "highest_filled_state_shares": {"O": 0.95, "Si": 0.0, "Hf": 0.03, "Sn": 0.02, "Ga": 0.0}, "lowest_empty_state_shares": {"O": 0.57, "Si": 0.03, "Hf": 0.04, "Sn": 0.34, "Ga": 0.02}, "threshold_shift_V": -0.29, "largest_force_left_eV_per_angstrom": 0.433, "dopants": {"Ga": {"effective_coordination_number": 3.97, "oxygen_bond_angstrom": 1.883, "share_of_its_oxygens_on_Si": 0.12, "share_of_its_oxygens_on_Hf": 0.62}, "Sn": {"effective_coordination_number": 5.12, "oxygen_bond_angstrom": 2.048, "share_of_its_oxygens_on_Si": 0.3, "share_of_its_oxygens_on_Hf": 0.59}}, "Si_O_Si_bridges": 43, "oxygens_on_one_Si": 10, "O_O_bonds": 0}, "structure_from_the_learned_potentials": {"cell_angstrom": [10.5, 10.5, 29.0], "elements": "O O Si O O O O O O O Si O O O Si Si O O Si Si O O Si Si O O Si O Si Si O Si Si Si Si Si O Si Si O Si O Si O O O O O Si O O O O O O Si O O O O O O O Si O O Si O O O O O Hf O O Hf O O O O O Hf Hf Hf O Hf O O O O Hf O O O Hf O O Hf Hf O O O O O O O Hf O O O Hf Hf Hf O O O O O O O O Hf O O O Hf Hf Hf O Hf O Hf O O Hf O O O O Hf Hf Hf O O O O O Sn O O O O O Ga O O Sn O Sn O Sn Sn Sn O Ga O O", "tags": "01011101001011010000100101111100011100000000010100001111011111011111100021121221221111222221221111221121121221112112212122112112122221121122122111111111111111111111111", "positions_angstrom": [[8.918, 8.432, 8.365], [4.165, 10.122, 12.781], [9.775, 1.052, 7.131], [7.955, 10.218, 10.044], [0.115, 9.65, 10.142], [5.658, 0.736, 11.022], [4.837, 8.443, 7.963], [8.292, 4.594, 16.658], [6.283, 1.078, 8.579], [0.777, 1.049, 6.544], [7.185, 7.874, 12.106], [5.702, 6.305, 5.534], [1.628, 1.112, 13.534], [4.925, 6.594, 9.956], [7.134, 6.383, 6.407], [4.492, 10.208, 14.447], [3.78, 4.45, 5.279], [2.109, 9.531, 5.419], [1.842, 8.138, 6.26], [5.511, 2.351, 7.933], [5.844, 9.668, 15.074], [2.535, 3.349, 7.233], [4.111, 5.93, 5.93], [7.948, 3.824, 10.407], [6.579, 3.515, 7.71], [2.941, 6.288, 13.831], [0.584, 0.775, 9.84], [3.194, 9.432, 15.027], [1.757, 6.847, 12.876], [9.056, 9.044, 9.896], [4.159, 5.885, 7.554], [8.142, 3.76, 7.432], [2.794, 3.078, 8.802], [0.858, 2.177, 12.577], [2.595, 4.56, 11.358], [8.89, 3.844, 13.345], [8.94, 2.442, 6.832], [2.239, 0.499, 6.117], [9.228, 8.556, 6.774], [8.087, 7.658, 6.005], [5.133, 6.892, 8.397], [8.111, 5.044, 6.407], [3.501, 2.99, 5.968], [4.367, 2.756, 9.002], [4.866, 2.257, 6.459], [0.305, 1.429, 11.274], [2.849, 6.98, 5.611], [6.482, 4.496, 10.394], [3.508, 9.333, 8.292], [3.264, 0.193, 7.398], [6.653, 6.576, 7.949], [2.259, 8.384, 7.829], [8.483, 7.995, 11.049], [1.694, 5.868, 11.596], [1.957, 3.331, 12.236], [4.812, 9.878, 11.266], [0.204, 7.961, 6.317], [2.373, 4.259, 9.778], [7.745, 2.232, 10.54], [6.472, 6.379, 12.12], [5.934, 8.738, 11.477], [0.361, 7.014, 13.632], [8.663, 4.085, 8.943], [6.937, 0.935, 10.058], [3.774, 9.661, 9.944], [8.745, 4.283, 11.769], [5.506, 5.57, 11.088], [1.891, 1.677, 9.293], [10.0, 2.609, 13.354], [9.102, 10.183, 6.522], [2.8, 1.732, 5.186], [9.939, 0.973, 8.751], [10.274, 8.022, 23.387], [5.071, 2.735, 19.74], [6.696, 0.104, 18.268], [6.773, 2.774, 23.39], [1.562, 5.169, 20.128], [1.526, 4.067, 23.761], [3.274, 1.299, 22.0], [5.143, 8.025, 19.679], [10.272, 9.273, 21.804], [3.274, 2.772, 23.388], [4.981, 1.16, 18.516], [10.198, 8.937, 19.635], [1.384, 6.505, 16.338], [8.351, 6.469, 17.974], [8.524, 1.628, 23.814], [3.274, 6.55, 22.002], [6.775, 6.549, 22.001], [8.522, 9.317, 23.762], [8.524, 5.436, 22.289], [0.065, 4.612, 17.967], [10.274, 6.551, 21.998], [1.522, 1.626, 23.812], [1.585, 1.083, 18.508], [8.536, 10.193, 16.433], [10.165, 1.86, 18.548], [10.165, 3.581, 19.668], [3.274, 8.023, 23.389], [5.023, 1.626, 23.813], [9.371, 2.054, 16.139], [0.289, 9.969, 17.955], [10.273, 1.3, 22.001], [1.617, 2.682, 19.807], [5.013, 0.006, 20.203], [5.024, 6.876, 23.814], [4.924, 6.61, 18.196], [6.773, 9.272, 21.805], [10.273, 4.024, 21.807], [6.452, 2.34, 17.174], [6.854, 9.164, 19.694], [10.214, 3.857, 16.076], [6.775, 8.022, 23.389], [1.857, 3.933, 15.557], [1.545, 10.411, 20.181], [5.019, 4.067, 23.762], [8.52, 4.069, 23.764], [8.098, 2.668, 19.382], [6.774, 1.3, 22.002], [4.881, 5.263, 20.14], [8.526, 6.876, 23.814], [5.024, 0.186, 22.289], [8.606, 10.316, 20.126], [1.467, 7.91, 20.002], [3.273, 4.023, 21.804], [3.272, 3.892, 19.617], [6.712, 4.052, 19.743], [1.522, 0.187, 22.286], [8.307, 7.807, 19.637], [5.023, 5.437, 22.289], [5.023, 9.317, 23.762], [8.522, 0.188, 22.289], [6.773, 4.022, 21.806], [3.351, 2.406, 17.849], [3.243, 9.014, 19.714], [1.522, 9.317, 23.76], [3.244, 5.148, 18.001], [8.578, 5.091, 20.029], [3.274, 9.271, 21.804], [10.274, 2.773, 23.39], [1.509, 6.448, 18.511], [1.523, 5.437, 22.289], [1.522, 6.876, 23.814], [7.655, 8.238, 13.611], [9.655, 4.788, 14.419], [1.453, 1.271, 16.382], [6.814, 7.838, 17.481], [7.431, 8.662, 15.6], [7.415, 3.483, 14.0], [2.091, 8.354, 12.295], [8.883, 7.294, 16.058], [0.306, 9.316, 14.997], [4.573, 3.94, 15.561], [0.08, 7.414, 15.349], [3.132, 7.652, 18.212], [6.547, 5.324, 18.213], [6.609, 3.798, 15.806], [3.375, 10.426, 18.253], [8.249, 1.361, 17.794], [4.409, 1.276, 14.909], [1.794, 9.664, 13.685], [3.157, 5.615, 15.657], [3.086, 2.383, 15.802], [10.207, 7.277, 18.308], [10.376, 0.167, 16.202], [4.184, 4.802, 11.677], [4.778, 6.572, 16.216]]}, "structure_after_r2SCAN": {"cell_angstrom": [10.5, 10.5, 29.0], "elements": "O O Si O O O O O O O Si O O O Si Si O O Si Si O O Si Si O O Si O Si Si O Si Si Si Si Si O Si Si O Si O Si O O O O O Si O O O O O O Si O O O O O O O Si O O Si O O O O O Hf O O Hf O O O O O Hf Hf Hf O Hf O O O O Hf O O O Hf O O Hf Hf O O O O O O O Hf O O O Hf Hf Hf O O O O O O O O Hf O O O Hf Hf Hf O Hf O Hf O O Hf O O O O Hf Hf Hf O O O O O Sn O O O O O Ga O O Sn O Sn O Sn Sn Sn O Ga O O", "tags": "01011101001011010000100101111100011100000000010100001111011111011111100021121221221111222221221111221121121221112112212122112112122221121122122111111111111111111111111", "positions_angstrom": [[8.918, 8.432, 8.365], [4.076, 10.285, 12.687], [9.775, 1.052, 7.131], [7.957, 10.272, 10.058], [0.072, 9.715, 10.196], [5.652, 0.801, 11.019], [4.837, 8.443, 7.963], [8.348, 4.604, 16.455], [6.283, 1.078, 8.579], [0.777, 1.049, 6.544], [7.085, 7.948, 11.939], [5.702, 6.305, 5.534], [1.806, 1.489, 13.273], [4.894, 6.622, 9.945], [7.134, 6.383, 6.407], [4.309, 10.313, 14.351], [3.78, 4.45, 5.279], [2.109, 9.531, 5.419], [1.842, 8.138, 6.26], [5.511, 2.351, 7.933], [5.596, 9.63, 14.908], [2.535, 3.349, 7.233], [4.111, 5.93, 5.93], [7.917, 3.878, 10.375], [6.579, 3.515, 7.71], [2.836, 6.644, 13.348], [0.55, 0.832, 9.872], [2.91, 9.665, 14.847], [1.678, 7.214, 12.377], [9.034, 9.081, 9.874], [4.159, 5.885, 7.554], [8.142, 3.76, 7.432], [2.794, 3.078, 8.802], [0.794, 2.487, 12.448], [2.534, 4.836, 11.155], [8.855, 4.118, 13.229], [8.94, 2.442, 6.832], [2.239, 0.499, 6.117], [9.228, 8.556, 6.774], [8.087, 7.658, 6.005], [5.133, 6.892, 8.397], [8.111, 5.044, 6.407], [3.501, 2.99, 5.968], [4.367, 2.756, 9.002], [4.866, 2.257, 6.459], [0.204, 1.571, 11.262], [2.849, 6.98, 5.611], [6.444, 4.529, 10.39], [3.508, 9.333, 8.292], [3.264, 0.193, 7.398], [6.653, 6.576, 7.949], [2.259, 8.384, 7.829], [8.379, 7.978, 10.906], [1.797, 6.268, 11.07], [1.696, 3.766, 12.063], [4.747, 9.976, 11.205], [0.204, 7.961, 6.317], [2.372, 4.348, 9.631], [7.724, 2.29, 10.559], [6.404, 6.447, 12.099], [5.807, 8.775, 11.341], [0.194, 7.231, 12.986], [8.663, 4.085, 8.943], [6.935, 0.984, 10.065], [3.733, 9.751, 9.897], [8.785, 4.436, 11.638], [5.46, 5.603, 11.076], [1.883, 1.708, 9.348], [9.976, 2.844, 13.345], [9.102, 10.183, 6.522], [2.8, 1.732, 5.186], [9.939, 0.973, 8.751], [10.1, 8.349, 22.716], [4.832, 2.963, 19.196], [6.392, 0.27, 17.594], [6.6, 3.102, 22.718], [1.415, 5.487, 19.504], [1.353, 4.395, 23.09], [3.1, 1.626, 21.328], [4.94, 8.274, 19.142], [10.098, 9.601, 21.132], [3.1, 3.1, 22.716], [4.763, 1.421, 17.864], [10.062, 9.212, 18.993], [1.281, 6.845, 15.732], [8.286, 6.619, 17.541], [8.35, 1.956, 23.142], [3.1, 6.877, 21.33], [6.601, 6.876, 21.33], [8.348, 9.645, 23.09], [8.35, 5.764, 21.617], [0.144, 4.878, 17.386], [10.101, 6.879, 21.326], [1.349, 1.954, 23.14], [1.418, 1.42, 17.913], [8.386, 10.105, 16.211], [10.048, 2.356, 17.824], [10.048, 3.922, 19.084], [3.1, 8.35, 22.717], [4.85, 1.954, 23.142], [8.937, 1.989, 15.674], [0.174, 10.319, 17.372], [10.1, 1.628, 21.33], [1.448, 2.959, 19.29], [4.8, 0.277, 19.537], [4.851, 7.204, 23.142], [4.766, 6.851, 17.643], [6.599, 9.6, 21.134], [10.099, 4.351, 21.136], [6.357, 2.729, 17.056], [6.645, 9.339, 19.028], [10.175, 3.706, 15.764], [6.601, 8.349, 22.717], [1.753, 4.216, 15.005], [1.362, 10.714, 19.546], [4.846, 4.395, 23.091], [8.347, 4.396, 23.092], [8.069, 2.878, 19.101], [6.6, 1.627, 21.33], [4.785, 5.534, 19.448], [8.352, 7.204, 23.142], [4.85, 0.514, 21.617], [8.44, 10.691, 19.277], [1.322, 8.21, 19.342], [3.1, 4.35, 21.132], [3.081, 4.163, 18.997], [6.516, 4.123, 19.016], [1.349, 0.514, 21.615], [8.218, 8.117, 19.157], [4.85, 5.764, 21.618], [4.849, 9.644, 23.09], [8.349, 0.515, 21.617], [6.6, 4.349, 21.134], [3.12, 2.722, 17.297], [3.074, 9.318, 19.059], [1.348, 9.645, 23.088], [3.086, 5.429, 17.379], [8.379, 5.406, 19.313], [3.1, 9.599, 21.133], [10.1, 3.1, 22.718], [1.38, 6.746, 17.846], [1.349, 5.765, 21.618], [1.349, 7.204, 23.142], [7.603, 8.487, 13.353], [9.661, 5.051, 14.274], [1.076, 1.815, 15.805], [6.657, 7.946, 17.131], [7.287, 8.781, 15.277], [7.353, 3.826, 13.817], [2.005, 8.762, 11.945], [8.659, 7.29, 15.549], [0.007, 9.558, 14.43], [4.471, 4.12, 15.058], [-0.198, 7.363, 14.717], [3.027, 7.934, 17.578], [6.267, 5.381, 17.392], [6.489, 4.153, 15.607], [3.139, 10.721, 17.595], [8.117, 1.443, 17.546], [4.355, 1.335, 14.972], [1.649, 9.977, 13.4], [3.041, 5.855, 15.125], [2.938, 2.651, 15.224], [10.049, 7.554, 17.695], [10.043, 0.362, 15.666], [4.11, 4.856, 11.618], [4.697, 6.781, 15.638]]}, "run_times": ["melt and quench of 2 cells with the learned potential PET-MAD, 64 runs (167 atoms): 2,105 to 6,058 s each on 4 vCPUs (AMD EPYC, Intel Xeon).", "r²SCAN relaxation, 128 runs (167 atoms): 113 to 1,350 s each on 16 vCPUs (AMD EPYC, Intel Xeon).", "HSE06 single point, 4 runs (167 atoms): 551 to 1,048 s each on 16 vCPUs (Intel Xeon)."]}